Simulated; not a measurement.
{"formula": "SiC", "space_group": "F-43m", "property": "lattice thermal conductivity", "of": {"temperature_K": 300}, "method": {"name": "the phonons' Boltzmann equation with three-phonon, four-phonon and isotope scattering, and wave-like tunnelling between branches, on forces from r²SCAN", "program": "The DFT code, phono3py 4.13 and FourPhonon 1.3, with our own scripts for the force constants", "known_error": "In our test of r²SCAN near 300 K on 44 crystals that are bonded in three dimensions, it lay typically 13% above single crystals' measured values and 50% above polycrystals', and one in ten was off by a factor of 2."}, "notes": ["The conductivity is a mean over directions, for the perfect lattice as it is at 0 K, whether or not that survives to this temperature.", "The force constants were fitted to the forces in 76 randomly displaced supercells, with Born charges found by perturbation theory with r²SCAN.", "The strongest bonds set the cubic forces' share, which says little of a loosely held atom.", "The carriers' medians are weighted by the heat that each mode carries, and that of the free path needn't be the product of the other two. These medians follow whichever modes still carry the heat, so more scattering can raise them.", "Branches are counted from the lowest at each wavevector.", "The phonons' mesh has 9,261 wavevectors, and a listed mode's share of the heat is that of all its equivalent wavevectors together. The modes nearest Γ also stand for the longer waves that the mesh misses, so their shares, and those of the lowest frequencies, depend on the mesh.", "Tunnelling between branches is in the conductivity, and is left out of the shares of the heat and of the medians. Tunnelling isn't calculated again for any figure in grains, with one isotope or without four-phonon scattering.", "The grains' walls are taken to scatter every phonon.", "Wavevectors q are in the reciprocal axes of the conventional cell.", "The remaining notes are on the crystal's structure and ground state.", "The gap in r²SCAN is typically 20 to 30% too narrow, by our tests."], "caution": "The crystal's structure or ground state is in some doubt; see the notes after the results.", "structure": {"cell": {"a": 4.356}, "sites": [["Si", "4a", 0, 0, 0], ["C", "4c", 0.25, 0.25, 0.25]], "relaxed_in": "r²SCAN", "starting_structure": "a measured one from the Crystallography Open Database"}, "values": {"conductivity_W_per_m_K": 490, "isotopically_pure_conductivity_W_per_m_K": 570, "conductivity_in_100_nm_grains_W_per_m_K": 120, "lattice_thermal_diffusivity_mm2_per_s": 230, "isochoric_heat_capacity_MJ_per_m3_K": 2.14, "heat_carriers": {"median_free_path_nm": 520, "median_speed_km_per_s": 7.2, "median_lifetime_ps": 66, "percent_of_heat_capacity_that_carries_half_the_heat": 2.7}, "frequency_below_which_heat_is_carried_cm-1": {"50%": 196, "90%": 370}, "percent_of_heat_by_frequency_cm-1": {"0 to 50": 10, "50 to 100": 14, "100 to 150": 12, "150 to 200": 14, "200 to 250": 10, "250 to 300": 16, "300 to 350": 10, "350 to 400": 6, "400 to 450": 3, "over 450": 4}, "percent_of_heat_by_branch": {"1": 43, "2": 34, "3": 23, "4": 0, "5": 0, "6": 0}, "modes_that_carry_the_most_heat": [{"branch": 2, "at": "q = (1/21, 1/21, 1/21)", "equivalent_wavevectors": 8, "frequency_cm-1": 46, "speed_km_per_s": 7.2, "lifetime_ps": 1600, "percent_of_heat": 5.2}, {"branch": 1, "at": "q = (1/21, 1/21, 1/21)", "equivalent_wavevectors": 8, "frequency_cm-1": 46, "speed_km_per_s": 7.2, "lifetime_ps": 1600, "percent_of_heat": 5.2}, {"branch": 1, "at": "q = (2/21, 2/21, 0)", "equivalent_wavevectors": 12, "frequency_cm-1": 68, "speed_km_per_s": 6.5, "lifetime_ps": 920, "percent_of_heat": 2.8}, {"branch": 3, "at": "q = (2/21, 0, 0)", "equivalent_wavevectors": 6, "frequency_cm-1": 84, "speed_km_per_s": 11, "lifetime_ps": 470, "percent_of_heat": 2.7}, {"branch": 1, "at": "q = (2/21, 0, 0)", "equivalent_wavevectors": 6, "frequency_cm-1": 64, "speed_km_per_s": 8.6, "lifetime_ps": 810, "percent_of_heat": 2.7}, {"branch": 2, "at": "q = (2/21, 0, 0)", "equivalent_wavevectors": 6, "frequency_cm-1": 64, "speed_km_per_s": 8.6, "lifetime_ps": 810, "percent_of_heat": 2.7}, {"branch": 3, "at": "q = (1/7, 1/21, 1/21)", "equivalent_wavevectors": 24, "frequency_cm-1": 150, "speed_km_per_s": 12, "lifetime_ps": 110, "percent_of_heat": 2.2}, {"branch": 1, "at": "q = (5/21, 1/7, 1/21)", "equivalent_wavevectors": 48, "frequency_cm-1": 148, "speed_km_per_s": 7.1, "lifetime_ps": 170, "percent_of_heat": 2.0}], "heat_capacity_weighted_anharmonic_linewidth_percent_of_frequency": 0.13, "cubic_forces_at_classical_thermal_displacements_percent_of_harmonic": 10, "four_phonon_percent_of_heat_carrying_phonons_scattering": 1, "tunnelling_percent_of_conductivity": 1}, "measured": ["The measured thermal conductivity of the lattice is 500 W/(m K), a lower bound, at room temperature, by time-domain thermoreflectance, on a single crystal (Cheng et al., Nature Communications, 2022).", "Defects scatter too, so a real sample's value tends to lie below a perfect crystal's.", "Measured: thermal conductivity 4.9 W/(cm K), or 490 W/(m K) (β).", "Measured: thermal conductivity 4.9 W/(cm K) (β)."], "ground_state": {"method": "r²SCAN", "program": "dft", "energy_above_hull_meV_per_atom": 0, "magnetic_order": "none"}, "notes_on_the_results": {"notes": ["The conductivity would be 1% higher without four-phonon scattering, and 4% lower in the relaxation-time approximation.", "Our own correction for the longest sound waves, which phono3py's mesh samples poorly, gives 9% of the conductivity.", "A separate calculation of its harmonic spectrum, by frozen waves, found no imaginary mode at its own wavevectors.", "The remaining notes are on the crystal's structure and ground state.", "One structure of this formula that might lie lower, SiC (space group R3m, with 98 atoms in its primitive cell), went uncalculated, so the energy above the hull may be too low."]}, "run_times": {"this_property": ["Drawing of randomly displaced supercells: 1 s on 4 vCPUs (AMD EPYC).", "r²SCAN single point, 76 runs: from 7 s (20 atoms, 3×3×3 k-mesh) to 25 s (30 atoms, 18 k-points) on 4 vCPUs, summing to 17 min.", "r²SCAN single point, 4 runs (30 atoms): from 5 s (60 k-points) to 14 s (50 k-points) on 16 vCPUs (AMD EPYC), summing to 31 s.", "r²SCAN DFPT permittivity and Born charges with their ground state (2 atoms, 432 k-points, 576-point k-mesh for the field's response in a reduced basis): 7 s on 4 vCPUs (Intel Xeon).", "phono3py and FourPhonon, phonon Boltzmann transport with three-phonon scattering and randomly sampled four-phonon processes, after a fit of force constants to given forces (2 atoms, 9,261 three-phonon q-points): 1.8 min on 16 vCPUs (AMD EPYC).", "Together these used 1.7 vCPU-hours."]}}